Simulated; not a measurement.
{"material": "amorphous SiO₂/largely crystalline HfO₂ with an oxide layer of Dy, at 10.9×10¹⁴ cations/cm²", "family": "thinner and thicker dipole layers between amorphous silica and largely crystalline hafnia", "design": {"dopant": "Dy", "codopant": null, "share": 50, "cations": 12}, "added_cations_1e14_per_cm2": {"Dy": 10.88}, "method": "Learned potentials made this structure. NEP89 quenched the two films, and PET-MAD relaxed them, and then, with every mass set to 25 u, melted the middle of the stack at 5000 K, held it at 3200 K for 4.5 ps, cooled it to 1400 K in 9 ps and then to 100 K, and relaxed it. r²SCAN in our DFT code at 500 eV (PAW, Γ point, dipole correction) then relaxed it for up to 12 steps, towards 0.12 eV/Å. Atoms tagged 0 stayed where the potentials put them, and those tagged 2 moved as one body. The undoped stacks' and crystalline oxides' values were calculated beforehand in our DFT code, with the same PAW files. A threshold shift is the vacuum step of a blank, which is the same stack with a layer of HfO₂, less this stack's. The learned potential is poor for open 4f shells, so it melted Y in place of Dy, and only the DFT relaxation tells the two apart. There Dy is trivalent, with its 4f electrons held in the core, so their levels are left out of the gap. The blank's layer has as many cations as this one. What HSE06 adds to the blank is taken from a blank with eight. No cell was tested for whether bonds still join the silica to the hafnia.", "check_against_measurements": "At this dose the method failed its check. With La, Al and Y, mean shifts from the blank were 0.37 V off, where predicting no shift gives 0.29, though the three came out in the measured order. From the stack with no layer, which wasn't the check's zero, they were 0.20 V off. The measured values were interpolated or scaled from other doses, and the other elements and quantities are unchecked at this one. Measured with Dy alone, in other stacks: about −0.25 V from a 1 nm cap, of which an unknown share reached the interface (Van Elshocht et al., Journal of Vacuum Science and Technology B 27, 209, 2009).", "limits": "There is no silicon channel, gate metal or fixed charge, and the layer was put at the interface by hand. The potentials have no explicit long-range electrostatics. PET-MAD's energies favour large dipoles more than r²SCAN's do, so it probably exaggerates differences between layers. The slab's free faces can set its gap. The melt's height is fixed by an assumed volume for each oxide, which the added thickness mostly repeats.", "note": "This is one small glass. Its step scatters from glass to glass by 0.6 to 1.2 V, depending on the layer, so only the mean of many is a prediction. A state's shares are as our DFT code divides it among the atoms, and another division would give other shares.", "caution": "Some of these results are doubtful; see the notes after them.", "zero_of_the_shifts": "The blank only adds HfO₂ to HfO₂, which should shift nothing, yet its vacuum step lies 0.41 ± 0.05 V from that of the stack with no layer, for an unknown cause. So the zero of these shifts is unsure by about that much, and those from the blank were mostly more negative than the measured ones.", "threshold_shift_of_all_cells_V": {"mean": -0.648, "standard_error": 0.07, "cells": 127, "mean_from_the_stack_with_no_layer": -0.243}, "r2SCAN": {"vacuum_step_hafnia_less_silica_eV": 0.502, "slab_gap_eV": 3.706, "highest_filled_state_shares": {"O": 0.95, "Si": 0.0, "Hf": 0.05, "Dy": 0.0}, "lowest_empty_state_shares": {"O": 0.68, "Si": 0.25, "Hf": 0.0, "Dy": 0.07}, "threshold_shift_V": -1.911, "largest_force_left_eV_per_angstrom": 0.211, "dopants": {"Dy": {"effective_coordination_number": 4.97, "oxygen_bond_angstrom": 2.244, "share_of_its_oxygens_on_Si": 0.38, "share_of_its_oxygens_on_Hf": 0.54}}, "Si_O_Si_bridges": 42, "oxygens_on_one_Si": 12, "O_O_bonds": 0}, "structure_from_the_learned_potentials": {"cell_angstrom": [10.5, 10.5, 31.0], "elements": "O O Si O O O O O O O Si O O O Si Si O O Si Si O O Si Si O O Si O Si Si O Si Si Si Si Si O Si Si O Si O Si O O O O O Si O O O O O O Si O O O O O O O Si O O Si O O O O O Hf O O Hf O O O O O Hf Hf Hf O Hf O O O O Hf O O O Hf O O Hf Hf O O O O O O O Hf O O O Hf Hf Hf O O O O O O O O Hf O O O Hf Hf Hf O Hf O Hf O O Hf O O O O Hf Hf Hf O O Dy O Dy O Dy O O Dy O Dy O O Dy Dy Dy Dy Dy Dy Dy O O O O O O O O O O O", "tags": "010111010010110100001001011111000111000000000101000011110111110111111000211212212211112222212211112211211212211121122121221121121222211211221221111111111111111111111111111111", "positions_angstrom": [[8.918, 8.432, 8.622], [3.392, 10.317, 12.816], [9.775, 1.052, 7.388], [7.46, 0.195, 11.289], [7.403, 7.715, 10.712], [5.015, 0.945, 11.26], [4.837, 8.443, 8.22], [1.779, 7.257, 14.661], [6.283, 1.078, 8.836], [0.777, 1.049, 6.801], [5.991, 7.385, 11.408], [5.702, 6.305, 5.792], [6.992, 2.722, 10.809], [5.036, 6.707, 10.262], [7.134, 6.383, 6.664], [0.003, 9.759, 12.211], [3.78, 4.45, 5.537], [2.109, 9.531, 5.676], [1.842, 8.138, 6.518], [5.511, 2.351, 8.19], [2.29, 6.258, 12.17], [2.535, 3.349, 7.49], [4.111, 5.93, 6.187], [8.439, 3.459, 10.685], [6.579, 3.515, 7.967], [10.234, 6.537, 13.005], [0.262, 1.514, 10.277], [4.732, 6.94, 14.893], [1.3, 7.135, 13.144], [8.895, 7.953, 10.154], [4.159, 5.885, 7.811], [8.142, 3.76, 7.69], [2.794, 3.078, 9.06], [6.311, 1.549, 15.84], [2.148, 4.696, 11.625], [9.835, 5.626, 11.682], [8.94, 2.442, 7.089], [2.239, 0.499, 6.374], [9.228, 8.556, 7.031], [8.087, 7.658, 6.262], [5.133, 6.892, 8.655], [8.111, 5.044, 6.664], [3.501, 2.99, 6.226], [4.367, 2.756, 9.259], [4.866, 2.257, 6.716], [0.746, 0.468, 11.411], [2.849, 6.98, 5.869], [7.8, 0.885, 15.535], [3.508, 9.333, 8.549], [3.264, 0.193, 7.655], [6.653, 6.576, 8.206], [2.259, 8.384, 8.086], [6.174, 6.502, 12.735], [0.53, 4.551, 11.561], [2.638, 3.661, 12.795], [4.23, 9.979, 11.49], [0.204, 7.961, 6.574], [2.691, 4.377, 10.126], [5.503, 0.642, 16.958], [7.246, 6.115, 15.306], [5.302, 8.82, 11.806], [9.672, 10.243, 13.498], [8.663, 4.085, 9.2], [6.514, 1.173, 10.505], [3.427, 9.675, 10.122], [9.739, 6.575, 10.381], [6.217, 7.01, 14.337], [1.671, 2.096, 9.689], [9.662, 2.447, 11.019], [9.102, 10.183, 6.779], [2.8, 1.732, 5.443], [9.939, 0.973, 9.008], [10.374, 8.072, 25.13], [5.148, 10.478, 21.956], [5.047, 6.035, 17.691], [6.873, 2.824, 25.132], [1.707, 2.714, 21.52], [1.626, 4.117, 25.504], [3.374, 1.349, 23.743], [1.602, 7.911, 21.721], [10.372, 9.323, 23.546], [3.374, 2.823, 25.13], [5.137, 1.249, 20.377], [10.393, 9.028, 21.417], [1.491, 6.5, 17.976], [8.654, 6.471, 19.984], [8.624, 1.678, 25.557], [3.374, 6.6, 23.745], [6.875, 6.599, 23.744], [8.622, 9.367, 25.504], [8.624, 5.487, 24.032], [8.659, 10.47, 21.758], [10.375, 6.601, 23.741], [1.623, 1.676, 25.555], [1.675, 1.199, 20.117], [2.364, 3.959, 16.596], [6.701, 10.374, 19.901], [9.59, 0.448, 16.486], [3.374, 8.073, 25.131], [5.123, 1.677, 25.556], [1.649, 10.482, 21.892], [6.978, 5.105, 19.696], [10.373, 1.35, 23.744], [3.46, 10.451, 20.0], [5.138, 7.993, 21.478], [5.124, 6.927, 25.556], [3.41, 3.873, 21.407], [6.873, 9.322, 23.548], [10.373, 4.074, 23.55], [10.402, 7.674, 19.788], [6.872, 9.002, 21.402], [8.618, 1.27, 20.152], [6.875, 8.072, 25.131], [1.582, 5.208, 21.911], [10.372, 2.244, 16.174], [5.12, 4.118, 25.505], [8.62, 4.119, 25.506], [3.095, 7.851, 19.71], [6.874, 1.35, 23.744], [8.634, 2.73, 21.654], [8.626, 6.926, 25.557], [5.124, 0.236, 24.031], [10.424, 5.092, 19.868], [10.361, 2.373, 19.808], [3.373, 4.073, 23.546], [10.396, 3.781, 21.43], [6.891, 3.891, 21.386], [1.622, 0.237, 24.029], [5.164, 5.189, 21.819], [5.123, 5.487, 24.032], [5.123, 9.367, 25.505], [8.622, 0.238, 24.031], [6.873, 4.072, 23.548], [8.593, 7.908, 21.543], [3.358, 9.051, 21.446], [1.622, 9.367, 25.502], [3.147, 8.694, 16.687], [8.609, 5.26, 21.771], [3.374, 9.321, 23.547], [10.374, 2.823, 25.132], [1.612, 6.463, 20.202], [1.623, 5.487, 24.032], [1.622, 6.927, 25.556], [7.062, 7.815, 19.473], [6.992, 9.504, 17.859], [9.612, 9.018, 11.109], [7.464, 10.334, 13.465], [1.197, 8.721, 12.698], [3.925, 1.89, 13.275], [8.826, 5.913, 17.772], [0.195, 10.248, 19.831], [6.796, 4.967, 17.254], [1.904, 0.888, 18.088], [3.407, 2.082, 17.226], [3.203, 5.166, 19.912], [8.596, 0.623, 18.194], [1.635, 9.048, 18.175], [2.358, 9.554, 14.918], [9.234, 6.965, 15.805], [5.046, 6.456, 19.872], [1.13, 3.372, 14.888], [3.276, 6.482, 16.454], [0.353, 4.624, 17.679], [2.771, 1.514, 15.044], [8.513, 4.687, 11.766], [3.596, 2.461, 19.608], [6.954, 8.463, 14.266], [8.635, 8.903, 16.676], [0.649, 9.695, 16.229], [5.758, 1.349, 14.283], [10.473, 5.098, 15.607], [6.863, 2.376, 19.901], [6.126, 3.071, 16.348], [5.114, 2.694, 21.741]]}, "structure_after_r2SCAN": {"cell_angstrom": [10.5, 10.5, 31.0], "elements": "O O Si O O O O O O O Si O O O Si Si O O Si Si O O Si Si O O Si O Si Si O Si Si Si Si Si O Si Si O Si O Si O O O O O Si O O O O O O Si O O O O O O O Si O O Si O O O O O Hf O O Hf O O O O O Hf Hf Hf O Hf O O O O Hf O O O Hf O O Hf Hf O O O O O O O Hf O O O Hf Hf Hf O O O O O O O O Hf O O O Hf Hf Hf O Hf O Hf O O Hf O O O O Hf Hf Hf O O Dy O Dy O Dy O O Dy O Dy O O Dy Dy Dy Dy Dy Dy Dy O O O O O O O O O O O", "tags": "010111010010110100001001011111000111000000000101000011110111110111111000211212212211112222212211112211211212211121122121221121121222211211221221111111111111111111111111111111", "positions_angstrom": [[8.918, 8.432, 8.622], [3.496, 10.381, 12.684], [9.775, 1.052, 7.388], [7.628, 0.164, 11.135], [7.446, 7.669, 10.671], [5.15, 0.874, 11.153], [4.837, 8.443, 8.22], [2.071, 7.22, 14.447], [6.283, 1.078, 8.836], [0.777, 1.049, 6.801], [6.038, 7.309, 11.359], [5.702, 6.305, 5.792], [7.043, 2.716, 10.813], [5.022, 6.696, 10.24], [7.134, 6.383, 6.664], [0.059, 9.751, 12.196], [3.78, 4.45, 5.537], [2.109, 9.531, 5.676], [1.842, 8.138, 6.518], [5.511, 2.351, 8.19], [2.335, 6.383, 11.892], [2.535, 3.349, 7.49], [4.111, 5.93, 6.187], [8.47, 3.488, 10.699], [6.579, 3.515, 7.967], [10.344, 6.626, 12.908], [0.267, 1.526, 10.271], [4.924, 7.083, 14.645], [1.436, 7.185, 13.005], [8.941, 7.928, 10.146], [4.159, 5.885, 7.811], [8.142, 3.76, 7.69], [2.794, 3.078, 9.06], [6.393, 1.49, 15.507], [2.229, 4.797, 11.473], [9.921, 5.645, 11.646], [8.94, 2.442, 7.089], [2.239, 0.499, 6.374], [9.228, 8.556, 7.031], [8.087, 7.658, 6.262], [5.133, 6.892, 8.655], [8.111, 5.044, 6.664], [3.501, 2.99, 6.226], [4.367, 2.756, 9.259], [4.866, 2.257, 6.716], [0.742, 0.479, 11.392], [2.849, 6.98, 5.869], [7.818, 0.703, 15.269], [3.508, 9.333, 8.549], [3.264, 0.193, 7.655], [6.653, 6.576, 8.206], [2.259, 8.384, 8.086], [6.2, 6.276, 12.557], [0.615, 4.563, 11.575], [2.845, 3.799, 12.582], [4.35, 9.949, 11.425], [0.204, 7.961, 6.574], [2.656, 4.461, 9.95], [5.617, 0.65, 16.682], [7.333, 5.829, 15.058], [5.408, 8.778, 11.8], [9.703, 10.194, 13.482], [8.663, 4.085, 9.2], [6.632, 1.158, 10.457], [3.465, 9.632, 10.117], [9.802, 6.553, 10.311], [6.398, 6.813, 14.136], [1.686, 2.101, 9.703], [9.704, 2.488, 11.011], [9.102, 10.183, 6.779], [2.8, 1.732, 5.443], [9.939, 0.973, 9.008], [10.738, 8.308, 24.611], [5.535, 10.744, 21.405], [5.385, 5.945, 17.332], [7.237, 3.06, 24.613], [2.026, 2.96, 21.016], [1.99, 4.353, 24.985], [3.737, 1.585, 23.224], [1.947, 8.18, 21.236], [10.736, 9.559, 23.027], [3.737, 3.058, 24.611], [5.513, 1.488, 19.798], [10.715, 9.296, 20.94], [1.764, 6.636, 17.603], [8.984, 6.72, 19.523], [8.988, 1.914, 25.037], [3.737, 6.836, 23.225], [7.238, 6.835, 23.225], [8.986, 9.603, 24.985], [8.988, 5.722, 23.512], [8.979, 10.714, 21.265], [10.738, 6.837, 23.221], [1.986, 1.912, 25.035], [2.013, 1.452, 19.638], [2.543, 4.1, 16.267], [7.141, 10.676, 19.392], [9.86, 0.352, 15.805], [3.738, 8.309, 24.612], [5.487, 1.912, 25.037], [2.019, 10.725, 21.363], [7.318, 5.392, 19.314], [10.737, 1.586, 23.225], [3.812, 10.703, 19.491], [5.506, 8.258, 21.007], [5.488, 7.162, 25.037], [3.762, 4.098, 20.898], [7.236, 9.558, 23.029], [10.736, 4.31, 23.031], [10.775, 8.022, 19.271], [7.236, 9.28, 20.906], [9.043, 1.467, 19.553], [7.239, 8.308, 24.612], [1.947, 5.437, 21.418], [10.522, 2.086, 15.232], [5.483, 4.353, 24.986], [8.984, 4.355, 24.987], [3.472, 8.063, 19.252], [7.238, 1.586, 23.225], [8.996, 2.922, 21.06], [8.99, 7.162, 25.037], [5.487, 0.472, 23.512], [10.733, 5.443, 19.482], [10.731, 2.774, 19.155], [3.737, 4.309, 23.027], [10.728, 4.033, 20.933], [7.257, 4.088, 20.884], [1.986, 0.473, 23.51], [5.493, 5.41, 21.316], [5.487, 5.723, 23.513], [5.486, 9.603, 24.985], [8.986, 0.474, 23.512], [7.237, 4.308, 23.029], [8.948, 8.144, 21.058], [3.727, 9.301, 20.94], [1.985, 9.603, 24.983], [3.48, 8.691, 16.445], [8.957, 5.471, 21.304], [3.737, 9.557, 23.028], [10.737, 3.059, 24.613], [1.962, 6.71, 19.769], [1.986, 5.723, 23.513], [1.986, 7.162, 25.037], [7.388, 8.078, 19.001], [7.354, 9.706, 17.4], [9.659, 8.966, 11.128], [7.493, 10.13, 13.276], [1.304, 8.778, 12.625], [4.113, 1.996, 13.022], [9.059, 5.982, 17.405], [0.379, 10.665, 19.456], [7.075, 4.769, 17.084], [2.174, 1.028, 17.635], [3.678, 2.265, 16.831], [3.539, 5.408, 19.431], [9.014, 0.752, 17.604], [1.907, 9.211, 17.795], [2.758, 9.491, 14.675], [9.259, 6.897, 15.388], [5.4, 6.693, 19.444], [1.342, 3.502, 14.514], [3.555, 6.457, 16.252], [0.612, 4.798, 17.37], [3.024, 1.68, 14.747], [8.585, 4.726, 11.754], [3.905, 2.704, 19.115], [7.377, 8.121, 13.948], [8.936, 8.894, 16.198], [1.013, 9.727, 15.831], [5.877, 1.196, 13.956], [10.612, 5.108, 15.278], [7.211, 2.706, 19.214], [6.165, 3.028, 15.932], [5.499, 2.913, 21.169]]}, "notes_on_the_results": {"known_limit": "Where our DFT code holds a lanthanide's 4f shell in the core, it uses pslibrary's PAW files with an added f projector. That projector was set by agreement with VASP, so a repeat in VASP isn't wholly independent. "}, "run_times": ["melt and quench of 2 cells with the learned potential PET-MAD, 64 runs (174 atoms): 2,479 to 5,408 s each on 4 vCPUs (AMD EPYC, Intel Xeon).", "r²SCAN relaxation in our DFT code, 127 runs (174 atoms): 151 to 1,354 s each on 16 vCPUs (AMD EPYC, Intel Xeon).", "HSE06 single point in our DFT code, 4 runs (174 atoms): 646 to 1,273 s each on 16 vCPUs (AMD EPYC, Intel Xeon)."]}